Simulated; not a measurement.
{"formula": "Ba2PdPt4Ge3", "space_group": "P-4m2", "property": "orbital make-up of the electronic states", "method": {"name": "r²SCAN, with Löwdin's projections of the states", "program": "our DFT code", "known_error": "In our tests on 61 crystals, our DFT code and VASP agreed within 0.05 eV on a centre and 1 point on a share nine times in ten, but another choice of orbitals often changes a share by 10 to 60% of itself, and typically moves a centre by 0.1 eV, or by 0.3 for an early metal's d and 0.7 for a metal's p."}, "notes": ["Our DFT code projects the states on free atoms' orbitals, made orthogonal by Löwdin's method, and our own script averages over energy, so counts and shares are approximate.", "A shell's centre is the mean energy of the middle 80% of its filled states, over all its element's atoms, and its marks are the means around their 10% and 90% points. Its count includes its share of the bonds, so a formally empty shell has one too.", "Energies are from the Fermi level, and states are counted down to −12 eV, or −17 for Ba 5p, Ge 4s and Ge 4p. A shell may have gaps between its marks, so its centre is a mean and needn't be a level. Weight in a distant band can pull a mark far out, and the centre too.", "Densities of states are of both spins, and are converged to about 5%, except beside narrow peaks and in dips. Those at the Fermi level are averaged over about 0.1 eV, so beside a steep edge they take in its tail.", "The rest of the states lies in shells that aren't named, such as most elements' outer s, or in no orbital, as between the atoms. Most metals' empty p shells aren't projected on, so their neighbours' counts and shares take in part of that weight.", "The empty d shell of Ba is projected on for the shares, and not for the counts.", "The d shell of Ba is wide enough to take in part of the neighbours' states, so its weight at the Fermi level can be too high.", "These states are calculated without spin–orbit coupling, which would split Ba 5p and Pt 5d."], "structure": {"cell": {"a": 4.493, "c": 10.341}, "sites": [["Ba", "2g", 0, 0.5, 0.243], ["Pd", "1a", 0, 0, 0], ["Pt", "1c", 0.5, 0.5, 0.5], ["Pt", "1d", 0, 0, 0.5], ["Pt", "2g", 0, 0.5, 0.8604], ["Ge", "1b", 0.5, 0.5, 0], ["Ge", "2g", 0, 0.5, 0.618]], "relaxed_in": "r²SCAN", "starting_structure": "a calculated one from the Alexandria database"}, "values": {"filled_shells": {"Ba 5p": {"electrons_per_atom": 6.0, "centre_eV": -13.09, "lower_mark_eV": -13.3, "upper_mark_eV": -11.4}, "Pd 4d": {"electrons_per_atom": 9.4, "centre_eV": -2.44, "lower_mark_eV": -4.2, "upper_mark_eV": -0.8}, "Pt 5d": {"electrons_per_atom": 9.1, "centre_eV": -3.34, "lower_mark_eV": -5.0, "upper_mark_eV": -1.4}, "Ge 4s": {"electrons_per_atom": 1.6, "centre_eV": -8.82, "lower_mark_eV": -10.5, "upper_mark_eV": -2.3}, "Ge 4p": {"electrons_per_atom": 2.9, "centre_eV": -3.6, "lower_mark_eV": -6.3, "upper_mark_eV": -0.5}}, "states_at_the_fermi_level_per_eV_per_atom": 0.51, "mean_states_per_eV_per_atom_in_ranges_from_the_fermi_level": {"−1.5 to 0 eV": 0.71, "−0.3 to 0 eV": 0.55, "0 to 0.3 eV": 0.5, "0 to 1.5 eV": 0.44}, "shares_at_the_fermi_level_percent": {"Ge 4p": 32, "Pt 5d": 29, "Ba 5d": 15, "Pd 4d": 9, "Ge 4s": 4, "the rest": 11}, "states_at_the_fermi_level_per_eV_per_atom_of_its_element": {"Ba 5d": 0.38, "Pd 4d": 0.47, "Pt 5d": 0.37, "Ge 4s": 0.063, "Ge 4p": 0.55}}, "ground_state": {"method": "r²SCAN", "program": "our DFT code", "energy_above_hull_meV_per_atom": 91, "magnetic_order": "none"}, "notes_on_the_results": {"notes": ["Within 1.5 eV of the Fermi level the density of states, per eV and atom and averaged over about 0.1 eV, is highest (0.98) at −1.10 eV. Within 1.5 eV of the Fermi level it is lowest (0.31) at the upper end of that range."]}, "run_times": {"this_property": ["Our DFT code, r²SCAN single point with density of states, 2 runs (10 atoms, 256 k-points, 1,575-point k-mesh for the density of states): 39 to 41 s each on 16 vCPUs.", "Of these, the runs added for the analysis of the shells (methods run: r²SCAN) used 11 vCPU-minutes.", "Of these, the runs added for the analysis of the Fermi level (methods run: r²SCAN) used 10 vCPU-minutes.", "A calculation may also rest on runs that weren't added for it."]}}